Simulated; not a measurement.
{"formula": "Rb2CoFeSe4", "space_group": "Fddd", "property": "orbital make-up of the electronic states", "method": {"name": "r²SCAN+rVV10, with Löwdin's projections of the states", "program": "our DFT code", "known_error": "In our tests on 61 crystals, our DFT code and VASP agreed within 0.05 eV on a centre and 1 point on a share nine times in ten, but another choice of orbitals often changes a share by 10 to 60% of itself, and typically moves a centre by 0.1 eV, or by 0.3 for an early metal's d and 0.7 for a metal's p."}, "notes": ["Our DFT code projects the states on free atoms' orbitals, made orthogonal by Löwdin's method, and our own script averages over energy, so counts and shares are approximate.", "A shell's centre is the mean energy of the middle 80% of its filled states, over all its element's atoms, and its marks are the means around their 10% and 90% points. Its count includes its share of the bonds, so a formally empty shell has one too.", "Energies are from the Fermi level, and states are counted down to −12 eV, or −17 for Rb 4p and Se 4p. A shell may have gaps between its marks, so its centre is a mean and needn't be a level. Weight in a distant band can pull a mark far out, and the centre too.", "Densities of states are of both spins, and are converged to about 5%, except beside narrow peaks and in dips. Those at the Fermi level are averaged over about 0.1 eV, so beside a steep edge they take in its tail.", "The empty d shell of Rb isn't projected on, though those of Ca, Sr and Ba are. So the other atoms' figures take in part of that weight, and can read up to about a fifth higher than they would beside one of those three.", "The rest of the states lies in shells that aren't named, such as most elements' outer s, or in no orbital, as between the atoms. Most metals' empty p shells aren't projected on, so their neighbours' counts and shares take in part of that weight.", "These states are calculated without spin–orbit coupling, which would split Rb 4p and Se 4p.", "The remaining notes are on the crystal's structure and ground state.", "Without a U, r²SCAN+rVV10 can turn an insulating sulfide or selenide with moments into a metal, as r²SCAN did GaV₄S₈ in our tests, though most such metals had no gap in HSE06 either.", "r²SCAN+rVV10 can give a metal moments that are too large, or that the real one lacks, and can choose the wrong order."], "caution": "The crystal's structure or ground state is in some doubt; see the notes after the results.", "values": {"filled_shells": {"Rb 4p": {"electrons_per_atom": 6.0, "centre_eV": -10.97, "lower_mark_eV": -11.1, "upper_mark_eV": -10.9}, "Co 3d": {"electrons_per_atom": 7.5, "centre_eV": -2.88, "lower_mark_eV": -4.4, "upper_mark_eV": -0.6}, "Fe 3d": {"electrons_per_atom": 6.3, "centre_eV": -3.73, "lower_mark_eV": -4.9, "upper_mark_eV": -1.4}, "Se 4p": {"electrons_per_atom": 4.8, "centre_eV": -2.53, "lower_mark_eV": -4.5, "upper_mark_eV": -0.7}}, "states_at_the_fermi_level_per_eV_per_atom": 0.48, "mean_states_per_eV_per_atom_in_ranges_from_the_fermi_level": {"−1.5 to 0 eV": 0.59, "−0.3 to 0 eV": 0.39, "0 to 0.3 eV": 0.32, "0 to 1.5 eV": 0.61}, "shares_at_the_fermi_level_percent": {"Co 3d": 53, "Se 4p": 41, "Fe 3d": 3, "the rest": 3}, "states_at_the_fermi_level_per_eV_per_atom_of_its_element": {"Co 3d": 2.01, "Fe 3d": 0.12, "Se 4p": 0.4}}, "structure": {"origin_choice": 2, "cell": {"a": 5.652, "b": 13.477, "c": 23.811}, "sites": [["Rb", "16g", 0.125, 0.125, 0.4454], ["Co", "8a", 0.125, 0.125, 0.125], ["Fe", "8b", 0.125, 0.125, 0.625], ["Se", "32h", 0.1241, 0.277, 0.3198]], "relaxed_in": "r²SCAN+rVV10", "starting_structure": "a calculated one from the Alexandria database"}, "ground_state": {"method": "r²SCAN+rVV10", "program": "our DFT code", "energy_above_hull_meV_per_atom": 19, "magnetic_order": "ferrimagnetic", "kind_of_order_is_decided_in_this_method": false}, "notes_on_the_results": {"notes": ["Within 1.5 eV of the Fermi level the density of states, per eV and atom and averaged over about 0.1 eV, is highest (1.94) at +1.25 eV. Unaveraged, it is under 0.002, as in a gap or a very light band, from about +0.58 to +0.93 eV.", "The remaining notes are on the crystal's structure and ground state.", "The magnetic order is undecided, since the lowest states are too close to rank with confidence."]}, "run_times": {"this_property": ["Our DFT code, r²SCAN+rVV10 single point with density of states (16 atoms, 7×7×7 k-mesh, 13×13×13 k-mesh for the density of states, spin-polarised): 6.0 min on 16 vCPUs (Intel Xeon)."]}}